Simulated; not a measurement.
{"formula": "RbCu3Se2", "space_group": "P-3m1", "property": "electric field gradients and quadrupole couplings", "method": {"name": "r²SCAN+rVV10", "program": "dft", "known_error": "In our tests on 74 crystals, 83 quadrupole couplings of various elements lay typically 10% from the measured ones, and within 25% four times in five, though small ones can be far off."}, "notes": ["The gradients are for atoms at rest. Vzz is the tensor's principal value of largest size. A coupling is the size of eQVzz/h, for the isotope's tabulated quadrupole moment Q (Stone, IAEA, INDC(NDS)-0833, 2021).", "The remaining notes are on the crystal's structure and ground state.", "r²SCAN+rVV10 puts Cu's and Ag's filled d levels too high, so such a compound's gap is typically 0.6 to 1.1 eV too narrow, and can close."], "caution": "The crystal's structure or ground state is in some doubt; see the notes after the results.", "structure": {"cell": {"a": 5.224, "c": 6.627}, "sites": [["Rb", "1a", 0, 0, 0], ["Cu", "3f", 0.5, 0, 0.5], ["Se", "2d", "1/3", "2/3", 0.2403]], "relaxed_in": "r²SCAN+rVV10", "starting_structure": "a calculated one, made by putting other elements into a structure from the Materials Project or the Crystallography Open Database and relaxing it with the learned potential PET-OMat"}, "values": {"sites": {"Rb": {"Vzz_1e21_V_per_m2": 1.11, "asymmetry": 0.0, "isotope": "87Rb", "quadrupole_coupling_size_MHz": 3.57, "highest_NQR_line_MHz": 1.78}, "Cu": {"Vzz_1e21_V_per_m2": -7.1, "asymmetry": 0.01, "Vzz_axis": "towards a neighbouring Se", "isotope": "63Cu", "quadrupole_coupling_size_MHz": 37.8, "highest_NQR_line_MHz": 18.9}, "Se": {"Vzz_1e21_V_per_m2": 8.58, "asymmetry": 0.0}}}, "ground_state": {"method": "r²SCAN+rVV10", "program": "dft", "energy_above_hull_meV_per_atom": 76, "magnetic_order": "none"}, "notes_on_the_results": {"notes": ["Among the atoms of Cu, Vzz lies along 3 different directions.", "By Löwdin's projections, Cu's d orbitals hold 9.81 electrons, and dxy + dx²−y² − (dxz + dyz)/2 − dz² is +0.13, with z along the axis of Vzz. These counts move charge from anions to cations, so they compare only between sites with like neighbours, and to about 0.03 electron. A positive imbalance makes Vzz more positive, but uneven p orbitals, which aren't counted, often outweigh it.", "The remaining notes are on the crystal's structure and ground state.", "Another structure of this formula, one built by analogy in space group C2/m, lies 46 meV per atom below the crystal."]}, "run_times": {"this_property": ["r²SCAN+rVV10 single point with electric field gradients (6 atoms, 288 k-points): 15 s on 4 vCPUs (Intel Xeon).", "r²SCAN+rVV10 single point (6 atoms, 288 k-points): 18 s on 4 vCPUs (Intel Xeon).", "Together these used 2.2 vCPU-minutes."]}}